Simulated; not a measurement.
{"formula": "Sb2S1.875Se1.125", "space_group": "Pnma", "property": "random alloy", "of": {"alloy": "Sb2(S1-xSex)3", "x": 0.375}, "method": {"name": "r²SCAN+rVV10 on a special quasirandom cell of 80 atoms, at 0 K and without the entropy of mixing; the gap is HSE06's without spin–orbit coupling, self-consistent on one k-point, plus what a dense mesh adds in the end members, and with degenerate band edges averaged", "program": "The DFT code, and icet 4.0 for the arrangement", "known_error": "In our tests on 150 semiconductors to which it gave 1 to 4 eV, HSE06 missed the measured gap by 0.3 eV on average, and was up to about 1 eV too narrow in ionic ones; in 15 alloys, mostly of tetrahedral semiconductors, its bowing was 0.2 eV off on average."}, "notes": ["A point with no name holds a band edge of an end member, and in the alloy may lie on a valley's slope.", "The gap with spin–orbit coupling is HSE06's, less the 0.05 eV that the coupling takes from the end members' gaps in r²SCAN+rVV10, in proportion.", "Se is spread evenly over 3 kinds of site, though real atoms may prefer one.", "The formation energy is relative to rhombohedral Sb, trigonal Se and orthorhombic S₈.", "Coordinates of k are in the reciprocal axes of the conventional cell."], "values": {"band_gap_eV": 1.67, "band_gap_with_spin_orbit_eV": 1.62, "gap_type": "indirect", "valence_top_at": "Γ", "conduction_bottom_at": "zone-boundary point k = (0, 0, 0.5)", "least_direct_gap_eV": 1.83, "gaps_to_the_conduction_edge_at_other_points_eV": {"zone-boundary point k = (0.5, 0, 0)": 1.88, "near k = (0.04, 0.28, 0.01)": 1.96}, "bowing_at_this_x_eV": 0.14, "end_members_gaps_in_this_structure_eV": {"Sb2S3": 1.82, "Sb2Se3": 1.47}, "mixing_energy_meV_per_atom": 5.1, "interaction_parameter_eV_per_shared_site": 0.036, "formation_energy_eV_per_atom": -0.303, "density_g_per_cm3": 5.02, "volume_Å3_per_atom": 25.99, "volume_above_vegards_law_percent": 0.6, "mean_nearest_neighbour_distances_Å": {"Sb–S": 2.58, "Sb–Se": 2.7}}, "structure": {"cell": {"a": 11.695, "b": 3.893, "c": 11.414}, "sites": [["Sb", "4c", 0.0303, 0.25, 0.1724], ["Sb", "4c", 0.3543, 0.25, 0.9636], [{"S": 0.625, "Se": 0.375}, "4c", 0.0514, 0.25, 0.6241], [{"S": 0.625, "Se": 0.375}, "4c", 0.2064, 0.25, 0.3081], [{"S": 0.625, "Se": 0.375}, "4c", 0.3742, 0.25, 0.5585]], "relaxed_in": "r²SCAN+rVV10", "starting_structure": "one between the relaxed Sb2S3 and Sb2Se3, both begun in the structure of Sb2S3, which is a measured one from the Crystallography Open Database"}, "ground_state": {"method": "r²SCAN+rVV10", "program": "dft", "energy_above_hull_meV_per_atom": 5}, "notes_on_the_results": {"notes": ["The distances are means over each shared site's 1 or 2 or 3 nearest atoms.", "The structure is the supercell's average, in Sb2S3's symmetry, and the atoms lie up to 0.16 Å from its sites. A learned potential took the relaxation's first steps, and DFT finished it."]}, "run_times": {"this_property": ["r²SCAN+rVV10 single point, 2 runs (20 atoms): 5 s (12 k-points) and 15 s (20 k-points, spin-polarised) on 4 vCPUs (AMD EPYC).", "r²SCAN+rVV10 relaxation, 2 runs (20 atoms): 28 s (90 k-points, 5 steps) and 39 s (20 k-points, 8 steps) on 4 vCPUs.", "r²SCAN+rVV10 single point with band energies, 2 runs (20 atoms, 20 k-points): 4 s (bands at 17 k-points) and 9 s (bands at 59 k-points) on 16 vCPUs (AMD EPYC).", "r²SCAN+rVV10 single point with band energies, 2 runs (20 atoms, 20 k-points, bands at 8 k-points): 7 to 8 s each on 4 vCPUs (AMD EPYC).", "r²SCAN+rVV10+SOC single point with band energies (20 atoms, 12 k-points, bands at 13 k-points): 11 s on 16 vCPUs (AMD EPYC).", "The learned potential PET-MAD, first guess at the structure, which DFT may not use (20 atoms): 13 s on 4 vCPUs (Intel Xeon).", "r²SCAN+rVV10 single point, 3 runs (20 atoms): from 22 s (32 k-points) to 55 s (20 k-points, spin-polarised) on 4 vCPUs (Intel Xeon), summing to 1.8 min.", "r²SCAN+rVV10 relaxation, 3 runs: from 27 s (20 atoms, 20 k-points, 11 steps) to 1.9 min (80 atoms, 2×2×2 k-mesh, 8 steps) on 16 vCPUs (Intel Xeon), summing to 2.9 min.", "r²SCAN+rVV10 single point with band energies, 4 runs: from 16 s (20 atoms, 20 k-points, bands at 41 k-points) to 46 s (80 atoms, 1 k-point, bands at 7 k-points) on 16 vCPUs (Intel Xeon), summing to 1.8 min.", "r²SCAN+rVV10 single point with band energies, 2 runs (20 atoms, 4 k-points, bands at 5 k-points): 18 to 25 s each on 4 vCPUs (Intel Xeon).", "The learned potential PET-MAD, relaxations of the shaken end members, with the choice of their supercell (80 atoms): 40 s on 4 vCPUs (Intel Xeon).", "HSE06 single point with band energies, 2 runs (20 atoms, 32 k-points, bands at 5 k-points): 37 to 44 s each on 32 vCPUs (Intel Xeon).", "HSE06 single point with band energies, 2 runs (20 atoms, 4 k-points, bands at 5 k-points): 66 to 75 s each on 16 vCPUs (Intel Xeon).", "icet and the learned potential PET-MAD, search for a special quasirandom structure, and its relaxation to start DFT from (80 atoms): 59 s on 4 vCPUs (Intel Xeon).", "r²SCAN+rVV10+SOC single point with band energies, 2 runs (20 atoms, 4 k-points, bands at 5 k-points): 9 s each on 16 vCPUs.", "HSE06 single point with unfolded bands (80 atoms, 1 k-point, bands at 4 k-points): 38 min on 16 vCPUs (Intel Xeon).", "Together these used 13 vCPU-hours.", "Of these, the runs added for a random alloy's supercell (methods run: r²SCAN+rVV10, a learned potential, HSE06, r²SCAN+rVV10+SOC) used 13 vCPU-hours.", "A calculation may also rest on runs that weren't added for it.", "Its runs, timed or not, include those on its pure end members."]}}